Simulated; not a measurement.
{"formula": "MgSiP2", "space_group": "Pna2_1", "property": "point defect", "of": {"defect": "O on P's site", "site": ["P", "4a", 0.0524, 0.6072, 0.3593]}, "method": {"name": "HSE06 supercell at one k-point, with the atoms held where r²SCAN left them after a search in PBEsol, and corrected for its size", "program": "VASP 6.6.1, with our DFT code for the band gap and the permittivities, and pydefect 0.10.1 for the correction"}, "notes": ["Only the nearest neighbours are listed, so longer bonds may be left out.", "The remaining notes are on the crystal's structure and ground state.", "The gap in r²SCAN is typically 20 to 30% too narrow, by our tests."], "caution": "Some of these results are doubtful; see the notes after them.", "values": {"host_band_gap_eV": 2.54, "stable_charges": [1, 0, -1], "transition_levels": [{"charges": "+1/0", "above_valence_band_eV": 1.17, "below_conduction_band_eV": 1.38}, {"charges": "0/-1", "above_valence_band_eV": 1.39, "below_conduction_band_eV": 1.16}]}, "structure": {"cell": {"a": 6.574, "b": 8.04, "c": 6.349}, "sites": [["Mg", "4a", 0.0881, 0.1205, 0], ["Si", "4a", 0.0694, 0.626, 0.0038], ["P", "4a", 0.0524, 0.6072, 0.3593], ["P", "4a", 0.1029, 0.1458, 0.3997]], "relaxed_in": "r²SCAN", "starting_structure": "a calculated one from the Alexandria database"}, "ground_state": {"method": "r²SCAN", "program": "our DFT code", "energy_above_hull_meV_per_atom": 0, "magnetic_order": "none"}, "notes_on_the_results": {"notes": ["Charges from +1 to −1 were calculated, in a supercell of 64 atoms whose images lie 12.2 Å apart. There, at one mean-value k-point, away from Γ, VASP relaxed 13 defect structures with PBEsol, and then, with r²SCAN, the best at each charge that the defect held. A relaxation stops, often at its first step in the second functional, once it is predicted to gain under 4 meV more in the first or 8 meV in the second, and that gain is counted. One that runs out of steps may have up to 50 meV left. The size correction (after Kumagai and Oba) uses a static permittivity of 9.7 to 10.4 by axis. Of two sites it is on the one that is lowest at a charge of +1, by 0.16 eV in PBEsol. Its other charges were started only there, and on another site its levels may differ.", "VASP then ran HSE06 on three of the defect's structures and on the perfect cell, with the atoms held. Those are the states that were stable in r²SCAN or might become so, and the hybrid hasn't tested any other charge. The valence-band top is the perfect cell's highest level, moved by r²SCAN's step from its k-point to the true top, and the gap of 2.5 eV is HSE06's by our DFT code.", "As the Fermi level rises through the gap, the defect's charge goes from +1 to 0, then −1. (+1/0) lies 1.17 eV above the valence-band top and 1.38 eV below the conduction-band bottom. (0/−1) lies 1.39 eV above the valence-band top and 1.16 eV below the conduction-band bottom.", "Counting from the valence-band top, the study from r²SCAN's energies, in the same gap, has (+1/0) at 1.14 eV; (0/−1) at 1.45 eV.", "At a charge of +1, it has 1 Si at 1.68 Å and 2 Mg at 2.04 to 2.08 Å, where P had 2 Si at 2.24 to 2.27 Å and 2 Mg at 2.53 Å (of which 1 Si is now 3.51 Å away), and lies 0.6 Å off the site. At a charge of 0, with one unpaired electron and 54% of the atoms' spin on one Si, it has 1 Si at 1.68 Å and 2 Mg at 2.05 Å, where P had 2 Si at 2.24 to 2.27 Å and 2 Mg at 2.53 Å (of which 1 Si is now 3.17 Å away), and lies 0.7 Å off the site. At a charge of −1, it has 1 Si at 1.66 Å and 2 Mg at 2.01 to 2.04 Å, where P had 2 Si at 2.24 to 2.27 Å and 2 Mg at 2.53 Å (of which 1 Si is now 3.13 Å away), and lies 0.9 Å off the site.", "The charge 0 is stable by only 0.11 eV, which is within this method's error, so it may not be stable at all. HSE06 often makes so wide a gap too narrow, by a few tenths of an eV or, in the widest, by over 2 eV, so levels may lie further from one edge or both than is given, and one just inside the true gap may be missed.", "Another form of this crystal is 2 meV per atom lower, so this one may be unstable to a distortion that this supercell can't hold."], "on_the_method": {"known_error": "Twenty donors' levels were 0.13 eV from measured ones on average, but the eight deeper than 0.1 eV were 0.3 off and the worst 1.2."}}, "run_times": {"this_property": ["Our DFT code, r²SCAN single point (16 atoms, 36 k-points): 12 s on 4 vCPUs (AMD EPYC).", "Our DFT code, HSE06 single point with band energies (16 atoms, 36 k-points, bands at 6 k-points): 2.0 min on 16 vCPUs (AMD EPYC).", "Our DFT code, r²SCAN single point with band energies (16 atoms, 64 k-points, bands at 4 k-points): 15 s on 4 vCPUs (AMD EPYC).", "Our DFT code, r²SCAN DFPT Γ-point phonons, permittivity and Born charges with their ground state (16 atoms, 48 k-points, 180-point k-mesh for the density and further k-points of its own for the field's response): 90 s on 16 vCPUs (AMD EPYC).", "pydefect, finite-size charge corrections, 13 runs: 2 s each on 4 vCPUs, summing to 26 s.", "Its runs, timed or not, include those on the perfect crystal, and the semilocal search for the defect's structures."]}}